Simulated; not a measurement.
{"formula": "FeB2O4", "space_group": "P-1", "property": "orbital make-up of the electronic states", "method": {"name": "r²SCAN+U (U = 2.5 eV on Fe), with Löwdin's projections of the states", "program": "our DFT code", "known_error": "In our tests on eleven compounds of Cr to Ni, VASP's U, which acts on other orbitals than our DFT code's, gave the d states 1 to 9 points more of the valence edge, in one made the lowest empty state another band's, and moved the d states' centre up by up to 0.4 eV and the anion's p down by up to 0.6 in the five where those were compared, while another choice of orbitals often changes a share by 10 to 60% of itself."}, "notes": ["Our DFT code projects the states on free atoms' orbitals, made orthogonal by Löwdin's method, and our own script averages over energy, so counts and shares are approximate.", "A shell's centre is the mean energy of the middle 80% of its filled states, over all its element's atoms, and its marks are the means around their 10% and 90% points. Its count includes its share of the bonds, so a formally empty shell has one too.", "What a shell has below the lowest energy that is counted, as in the 2s bands of N, O and F, is left out, so its count can be short.", "Energies are from the valence-band top, and states are counted down to −12 eV. A shell may have gaps between its marks, so its centre is a mean and needn't be a level. Weight in a distant band can pull a mark far out, and the centre too.", "The U lowers the filled states of the shell that it acts on and raises the empty ones, so these figures depend on its size.", "The shares of the highest filled and the lowest empty state are means over any states that are degenerate with them. Those within 0.3 eV can differ, since a flatter band nearby can outweigh that state.", "The rest of the states lies in shells that aren't named, such as most elements' outer s, or in no orbital, as between the atoms. Most metals' empty p shells aren't projected on, so their neighbours' counts and shares take in part of that weight.", "The remaining notes are on the crystal's structure and ground state.", "In our tests on oxides, the gap in r²SCAN with a U missed measured ones by 0.5 eV on average, and was about as often too wide as too narrow.", "r²SCAN+U can choose the wrong magnetic order, or give one to a crystal that really has none."], "caution": "The crystal's structure or ground state is in some doubt; see the notes after the results.", "structure": {"cell": {"a": 4.434, "b": 5.5, "c": 5.657, "alpha": 120.13, "beta": 89.89, "gamma": 105.55}, "sites": [["Fe", "2i", 0.255, 0.5054, 0.1626], ["B", "2i", 0.121, 0.1231, 0.4184], ["B", "2i", 0.3775, 0.8759, 0.797], ["O", "2i", 0.0215, 0.2059, 0.6975], ["O", "2i", 0.0374, 0.7812, 0.728], ["O", "2i", 0.462, 0.2177, 0.4403], ["O", "2i", 0.4789, 0.7933, -0.0043]], "relaxed_in": "r²SCAN+U (U = 2.5 eV on Fe)", "starting_structure": "a calculated one from the Materials Project"}, "values": {"filled_shells": {"Fe 3d": {"electrons_per_atom": 6.2, "centre_eV": -3.34, "lower_mark_eV": -6.0, "upper_mark_eV": -0.4}, "B 2p": {"electrons_per_atom": 1.0, "centre_eV": -7.04, "lower_mark_eV": -9.1, "upper_mark_eV": -4.0}, "O 2p": {"electrons_per_atom": 5.0, "centre_eV": -5.0, "lower_mark_eV": -8.8, "upper_mark_eV": -2.0}}, "shares_within_0.3_eV_of_the_valence_band_top_percent": {"Fe 3d": 91, "O 2p": 8, "B 2p": 1, "the rest": 1}, "shares_within_0.3_eV_of_the_conduction_band_bottom_percent": {"Fe 3d": 93, "O 2p": 3, "B 2p": 1, "the rest": 3}, "shares_of_the_highest_filled_state_percent": {"Fe 3d": 86, "O 2p": 12, "the rest": 1}, "shares_of_the_lowest_empty_state_percent": {"Fe 3d": 91, "O 2p": 3, "B 2p": 1, "the rest": 4}}, "ground_state": {"method": "r²SCAN+U", "program": "our DFT code", "energy_above_hull_meV_per_atom": 17, "magnetic_order": "antiferromagnetic"}, "notes_on_the_results": {"notes": ["The remaining notes are on the crystal's structure and ground state.", "The electrons with a U may settle in several states, and this is the lowest that a search found in this cell."]}, "run_times": {"this_property": ["Our DFT code, r²SCAN+U single point with density of states (28 atoms, 100 k-points, 1,056-point k-mesh for the density of states, spin-polarised): 2.4 min on 16 vCPUs (AMD EPYC)."]}}